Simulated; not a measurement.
{"formula": "Cu9GaAl2", "space_group": "P4/mmm", "property": "relaxed structure and formation energy", "method": {"name": "r²SCAN", "program": "dft", "known_error": "On alloys and other crystals with few anions or none in our tests, it missed measured formation enthalpies by 0.05 eV per atom and volumes by 1.5% on average. Its competing phases and elements may have used any of our builds. Put on one zero, their energies agreed within 0.13 meV per atom in nine of ten, but about one magnetic run in fifty ended in another state."}, "notes": ["A learned potential took the relaxation's first steps, and DFT finished it. No distortion of lower symmetry was looked for, except any that an order of spins or orbitals brings, so the crystal may be unstable against one.", "The hull is built from a list of measured and predicted phases of these elements, in the same method. Most of those were relaxed by a learned potential and then loosely by DFT, which in a few left the potential's cell as it was.", "In our tests the cohesive energies of 22 transition metals missed by 0.4 eV per atom on average, and a compound carries its elements' errors in proportion.", "The states at the Fermi level are averaged over about 0.1 eV.", "A label such as Cu1 counts that element's sites, in the structure's order.", "The formation energy is relative to fcc Cu, α-Ga and fcc Al.", "Our list of phases has no other structure of this formula, so none was compared."], "structure": {"cell": {"a": 3.664, "c": 10.815}, "sites": [["Cu", "1a", 0, 0, 0], ["Cu", "2e", 0, 0.5, 0.5], ["Cu", "2g", 0, 0, 0.333], ["Cu", "4i", 0, 0.5, 0.1671], ["Ga", "1c", 0.5, 0.5, 0], ["Al", "2h", 0.5, 0.5, 0.3337]], "relaxed_in": "r²SCAN", "before_relaxation": {"source": "a calculated one from the Alexandria database", "space_group": "P4/mmm", "cell": {"a": 3.687, "c": 11.068}, "sites": [["Cu", "1a", 0, 0, 0], ["Cu", "2e", 0, 0.5, 0.5], ["Cu", "2g", 0, 0, 0.3338], ["Cu", "4i", 0, 0.5, 0.168], ["Ga", "1c", 0.5, 0.5, 0], ["Al", "2h", 0.5, 0.5, 0.334]]}}, "values": {"formation_energy_eV_per_atom": -0.158, "energy_above_hull_meV_per_atom": 9, "cohesive_energy_eV_per_atom": 3.91, "band_gap_eV": 0.0, "states_at_fermi_level_per_eV_per_atom": 0.29, "unenhanced_sommerfeld_coefficient_mJ_per_K2_per_mol_of_atoms": 0.69, "density_g_per_cm3": 7.96, "volume_Å3_per_atom": 12.1, "magnetic_order": "none", "dimensions_of_bonding": 3, "is_polar": false, "nearest_neighbours_Å": {"Cu–Cu": 2.56, "Cu–Al": 2.57, "Cu–Ga": 2.57}, "neighbours": {"Cu1": "8 Cu at 2.57 Å and 4 Ga at 2.59 Å [cuboctahedron]", "Cu2": "4 Al at 2.57 Å and 8 Cu (4 at 2.57 and 4 at 2.59 Å) [cuboctahedron]", "Cu3": "8 Cu (4 at 2.56 and 4 at 2.57 Å) and 4 Al at 2.59 Å [cuboctahedron]", "Cu4": "8 Cu (2 at 2.56, 2 at 2.57 and 4 at 2.59 Å), 2 Al at 2.57 Å and 2 Ga at 2.57 Å [cuboctahedron]", "Ga": "12 Cu (8 at 2.57 and 4 at 2.59 Å) [cuboctahedron]", "Al": "12 Cu (8 at 2.57 and 4 at 2.59 Å) [cuboctahedron]"}, "shortest_distances_of_other_pairs_Å": {"Al–Al": 3.6, "Ga–Al": 3.61, "Ga–Ga": 3.66}, "lowest_mixture_of_other_formulas": [{"formula": "Cu3Al", "space_group": "Pmmn", "share_of_atoms": 0.667, "formation_energy_eV_per_atom": -0.199, "structure_is_from": "the Materials Project"}, {"formula": "Cu3Ga", "space_group": "P6_3/mmc", "share_of_atoms": 0.333, "formation_energy_eV_per_atom": -0.105, "structure_is_from": "the Materials Project"}], "energy_above_that_mixture_meV_per_atom": 9}, "notes_on_the_results": {"notes": ["The relaxed crystal is itself among the listed phases, one from Alexandria.", "No lower state came from starting with parallel spins."]}, "run_times": {"relaxation_and_ground_state": ["The learned potential PET-MAD, first guess at the structure, which DFT may not use (12 atoms): 14 s on 4 vCPUs (AMD EPYC).", "r²SCAN single point, 5 runs (12 atoms): from 13 s (256 k-points, light settings) to 24 s (588 k-points) on 4 vCPUs (AMD EPYC), summing to 92 s.", "r²SCAN relaxation, 2 runs (12 atoms): 8 s (256 k-points, 6 steps) and 14 s (588 k-points, 5 steps) on 16 vCPUs (AMD EPYC).", "r²SCAN single point with band energies (12 atoms, 324 k-points, bands at 156 k-points): 10 s on 16 vCPUs (AMD EPYC).", "Together these used 16 vCPU-minutes."]}}